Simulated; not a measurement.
{"formula": "Eu6CrSi2S14", "space_group": "P3", "property": "electric field gradients and quadrupole couplings", "method": {"name": "r²SCAN", "program": "dft", "known_error": "In our tests on 74 crystals, none a known magnet or with a U, 83 quadrupole couplings lay typically 10% from the measured ones, but small ones can be far off, and in four salts with nearly degenerate d orbitals Fe's Mössbauer splittings were mostly 1.6 to 3 times too large."}, "notes": ["The gradients are for atoms at rest. Vzz is the tensor's principal value of largest size. A coupling is the size of eQVzz/h, for the isotope's tabulated quadrupole moment Q (Stone, IAEA, INDC(NDS)-0833, 2021). A site's number counts its element's sites in the structure's order.", "Spin–orbit coupling is left out, which can move the gradients at and beside Eu. In our tests it moved some heavy elements' by next to nothing, and Bi's in Bi₂Se₃ by over half.", "The gradients are those of the magnetic state, whose order, uneven filling of the orbitals or slight distortion can give a site a gradient or an asymmetry that the structure's symmetry forbids. Where it makes a site's atoms differ, the largest is given. An NQR line leaves out the hyperfine field of that order, which would split it.", "The remaining notes are on the crystal's structure and ground state.", "r²SCAN can make the volume of a compound of divalent Eu 5% too small.", "r²SCAN can give a metal moments that are too large, or that the real one lacks, and can choose the wrong order."], "caution": "Some of these results are doubtful; see the notes after them.", "structure": {"cell": {"a": 10.051, "c": 5.844}, "sites": [["Eu", "3d", 0.13, 0.3659, 0], ["Eu", "3d", 0.3612, 0.2298, 0.5], ["Cr", "1a", 0, 0, 0.7791], ["Si", "1b", "1/3", "2/3", 0.4213], ["Si", "1c", "2/3", "1/3", 0.9189], ["S", "1b", "1/3", "2/3", 0.7804], ["S", "1c", "2/3", "1/3", 0.2772], ["S", "3d", 0.0863, 0.2311, 0.5518], ["S", "3d", 0.1097, 0.5868, 0.2845], ["S", "3d", 0.2307, 0.1491, 0.0109], ["S", "3d", 0.5264, 0.1098, 0.7794]], "relaxed_in": "r²SCAN", "starting_structure": "a guess, made by putting other elements into another crystal's structure, and relaxing or resizing it with learned potentials"}, "values": {"sites": {"Eu1": {"Vzz_1e21_V_per_m2": null}, "Eu2": {"Vzz_1e21_V_per_m2": null}, "Cr": {"Vzz_1e21_V_per_m2": 0.49, "asymmetry": 0.0, "isotope": "53Cr", "quadrupole_coupling_size_MHz": 1.77, "highest_NQR_line_MHz": 0.885}, "Si1": {"Vzz_1e21_V_per_m2": -0.68, "asymmetry": 0.0}, "Si2": {"Vzz_1e21_V_per_m2": -0.84, "asymmetry": 0.0}, "S1": {"Vzz_1e21_V_per_m2": 9.43, "asymmetry": 0.0, "Vzz_axis": "along c (towards a neighbouring Si)", "isotope": "33S", "quadrupole_coupling_size_MHz": 15.8, "highest_NQR_line_MHz": 7.91}, "S2": {"Vzz_1e21_V_per_m2": 9.46, "asymmetry": 0.0, "Vzz_axis": "along c (towards a neighbouring Si)", "isotope": "33S", "quadrupole_coupling_size_MHz": 15.9, "highest_NQR_line_MHz": 7.94}, "S3": {"Vzz_1e21_V_per_m2": 5.56, "asymmetry": 0.55, "Vzz_axis": "towards a neighbouring Cr", "isotope": "33S", "quadrupole_coupling_size_MHz": 9.33, "highest_NQR_line_MHz": 4.9}, "S4": {"Vzz_1e21_V_per_m2": 9.34, "asymmetry": 0.14, "Vzz_axis": "towards a neighbouring Si", "isotope": "33S", "quadrupole_coupling_size_MHz": 15.7, "highest_NQR_line_MHz": 7.86}, "S5": {"Vzz_1e21_V_per_m2": -5.34, "asymmetry": 0.44, "Vzz_axis": "at 87° to its shortest bond (to Cr)", "isotope": "33S", "quadrupole_coupling_size_MHz": 8.96, "highest_NQR_line_MHz": 4.63}, "S6": {"Vzz_1e21_V_per_m2": 9.07, "asymmetry": 0.27, "Vzz_axis": "towards a neighbouring Si", "isotope": "33S", "quadrupole_coupling_size_MHz": 15.2, "highest_NQR_line_MHz": 7.7}}}, "ground_state": {"method": "r²SCAN", "program": "dft", "energy_above_hull_meV_per_atom": 8, "magnetic_order": "ferromagnetic"}, "notes_on_the_results": {"notes": ["In 10²¹ V/m², Vzz comes out as −11.3 (asymmetry 0.51) at Eu1 and +9.18 (asymmetry 0.95) at Eu2. That isn't given as a value, since the f shell isn't half full, and this calculation can't be relied on for which of its orbitals are filled.", "By Löwdin's projections, S1's p orbital along the axis of Vzz holds 1.36 electrons, and the two across it 1.67 each on average; S2's p orbital along the axis of Vzz holds 1.36 electrons, and the two across it 1.68 each on average; S4's p orbital along the axis of Vzz holds 1.37 electrons, and the two across it 1.64 each on average. These counts move charge from anions to cations, so they compare only between sites with like neighbours, and to about 0.03 electron. In our tests such counts followed large changes of a gradient, but not always those of about 10%.", "At Cr, Si1 and Si2, a coarser mesh of k-points may change the gradient by up to a quarter, or by 0.04 × 10²¹ V/m² where it is small.", "Where the asymmetry is near 1, Vzz's sign and axis say little.", "The remaining notes are on the crystal's structure and ground state.", "r²SCAN puts europium's filled 4f states too high, which often closes a gap, and then makes its magnetic order unreliable. In that functional the crystal's electrons nearly fill whole bands, so the real one may well be a semiconductor."]}, "run_times": {"this_property": ["r²SCAN single point with electric field gradients, 2 runs (23 atoms, spin-polarised): 3.5 min (225 k-points) and 16 min (486 k-points) on 16 vCPUs.", "r²SCAN single point (23 atoms, 252 k-points, spin-polarised): 4.7 min on 16 vCPUs (AMD EPYC).", "Together these used 6.5 vCPU-hours."]}}